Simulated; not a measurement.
{"formula": "Ru2TiSn", "space_group": "Fm-3m", "property": "surface energy and band edges", "of": {"face": "(1 0 0)", "terminations": ["2 Ru, with TiSn at 1.56 Å beneath it as cut", "TiSn, with 2 Ru at 1.56 Å beneath it as cut"]}, "method": {"name": "r²SCAN on a slab, with HSE06 for the band edges that are marked so", "program": "dft", "known_error": "We haven't tested such a face's values against measurement."}, "notes": ["The surface stress is rough: in our test on one face of a metal, it went from 0.8 to 1.9 N/m with the mesh and the thickness.", "The cut breaks 20.5 Ru–Sn (2.71 Å), 20.5 Ru–Ti (2.71 Å) and 10.2 Ti–Sn (3.13 Å) bonds per nm², besides 10.2 Ru–Ru (3.13 Å) contacts, for the two new faces together.", "The slab's two sides differ, so its energy and stress are their means, and any pair of numbers is in the order of the terminations.", "The slab is bare and stoichiometric. A learned potential (PET-OMat) chose its cut and starting positions, from which r²SCAN relaxed it, with its middle held. A reconstruction may have been missed.", "The values leave out spin–orbit coupling.", "The remaining notes are on the crystal's structure and ground state.", "In an intermetallic compound, boride, carbide or silicide of a transition metal, the gap in r²SCAN can be too wide as well as too narrow."], "caution": "Some of these results are doubtful; see the notes after them.", "structure": {"cell": {"a": 6.252}, "sites": [["Ru", "8c", 0.25, 0.25, 0.25], ["Ti", "4a", 0, 0, 0], ["Sn", "4b", 0.5, 0.5, 0.5]], "relaxed_in": "r²SCAN", "starting_structure": "a calculated one from the Materials Cloud three-dimensional crystals database, as copied in the data set Massive Atomic Diversity", "slab": {"atoms": 28, "thickness_A": 21.9, "surface_cell": {"a": 4.42, "b": 4.42, "gamma": 90.0}}}, "values": {"mean_surface_energy_J_per_m2": 2.77, "ionisation_energy_eV": null, "electron_affinity_eV": null, "mean_tensile_surface_stress_averaged_over_directions_N_per_m": 3.3, "outer_atoms_move_out_from_slab_middle_A": [{"Ru": -0.19}, {"Ti": -0.11, "Sn": 0.21}]}, "ground_state": {"method": "r²SCAN", "program": "dft", "energy_above_hull_meV_per_atom": 0, "magnetic_order": "none"}, "notes_on_the_results": {"notes": ["Once relaxed, the slab seems to have an electric field inside, which tilts its levels from one face to the other. So its levels are unreliable, and aren't given as values.", "The slab has no gap, because its faces have states of their own or charge passes between them. Moments or a larger reconstruction could open a gap and lower the energy.", "Another cut of this face gives 2.6 J/m²."]}, "run_times": {"this_property": ["The learned potential PET-OMat, first guess at the structure, which DFT may not use (4 atoms): 11 s on 4 vCPUs (Intel Xeon).", "The learned potential PET-OMat, screening and relaxations of candidate slabs, 3 runs (at most 128 atoms): from 24 s (1 face) to 77 s (8 faces) on 16 vCPUs, summing to 2.2 min.", "r²SCAN relaxation in a fixed cell, 17 runs (cell with vacuum): from 9 s (28 atoms, 20 k-points, 4 steps) to 4.7 min (48 atoms, 45 k-points, 7 steps) on 16 vCPUs, summing to 15 min.", "r²SCAN relaxation in a fixed cell (16 atoms, 25 k-points, cell with vacuum, 6 steps): 20 s on 4 vCPUs (AMD EPYC).", "r²SCAN single point, 18 runs: from 16 s (16 atoms, 169 k-points, cell with vacuum) to 4.3 min (48 atoms, 104 k-points, cell with vacuum) on 16 vCPUs, summing to 18 min.", "r²SCAN single point, 14 runs: from 8 s (4 atoms, 490 k-points) to 82 s (32 atoms, 15 k-points, cell with vacuum) on 4 vCPUs (AMD EPYC), summing to 6.9 min.", "HSE06 single point (4 atoms, 6×6×6 k-mesh): 5 s on 16 vCPUs (AMD EPYC).", "HSE06 single point with band energies (4 atoms, 6×6×6 k-mesh, bands at 2 k-points): 9 s on 16 vCPUs (Intel Xeon).", "r²SCAN single point with band energies, 2 runs (4 atoms, bands at 1 k-point): 4 s (6×6×6 k-mesh) and 5 s (7×7×7 k-mesh) on 4 vCPUs (AMD EPYC).", "HSE06 single point, 6 runs (cell with vacuum): from 51 s (16 atoms, 25 k-points) to 5.7 min (40 atoms, 16 k-points) on 16 vCPUs, summing to 15 min.", "Together these used 14 vCPU-hours.", "These runs were for 6 cuts of its faces together."]}}